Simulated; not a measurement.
{"material": "amorphous Al₀.₈Ta₀.₂O₁.₀₃N₀.₄₄ on 4H-SiC", "family": "amorphous insulators on GaN and silicon carbide", "design": {"channel": "4H-SiC", "host": "Al", "guest": "Ta", "share": 0.2, "nitrogen": 0.3}, "what": "one periodic stack of amorphous Al₀.₈Ta₀.₂O₁.₀₃N₀.₄₄ and 4H-SiC(0001), with two interfaces", "formula": "Al36Ta9C120H24N23O54Si120", "method": "Quenched from the melt with the learned potential PET-MAD, and partly relaxed in r²SCAN with the channel's inner planes held. The barriers use this stack's line-up, HSE06 edges for the channel, and dielectric-dependent PBE0 edges for the vibrating glass. The channel is two mirrored halves, whose backs are capped with hydrogen and face each other across a gap.", "check_against_measurements": {"summary": "Barriers for holes were compared with 18 photoemission values from three groups, mostly of simple oxides on GaN. A change of insulator within one group's values was 0.63 eV off, against 1.03 eV for predicting no change, but among the metal oxides alone it was hardly better than predicting no change. Barriers for electrons failed the same check (1.6 eV off, no better than no change), and oxynitrides, the interface's own dipole and the other properties are unchecked.", "properties": {"barrier for holes": {"bar": "missed, with an error in a change of 0.63 eV, where 0.5 was allowed and predicting no change gives 1.03", "least_change_taken_as_resolved": "0.65 eV"}}, "failed": {"barrier for electrons": "an error in a change of 1.63 eV, against a bar of 0.50 and 1.60 for predicting no change"}}, "known_limit": "Against 12 measured cases on GaN and SiC, ten of this method's conduction edges were within about 0.8 eV, as often high as low. MgO's was about 3 eV too low, and that of an oxide of Al and Ti 1.5 eV too high. So a change in the barrier for electrons between insulators was no better than predicting none.", "caveats": ["By our own rule, a cell is partly crystallised if its cations' strongest Bragg peak is over half a perfect crystal's. Glassy ones have 0.15 to 0.4 of it, and some lie between.", "The hybrid's gaps of these glasses can miss those of real films by about 2 eV either way. Silica's is 9.9 eV against a measured 8.9 (Afanas'ev and Stesmans, 2000), and MgO's barriers on GaN are 2.3 eV for holes and 0.1 for electrons, against a measured 1.2 and 2.8 (Supardan and colleagues, 2019)."], "against_photoemission": "This very pair wasn't compared. In the check's Al₂O₃ on 4H-SiC, the insulator's conduction edge over the channel's valence edge is 0.82 eV below one group's measured value, and the barrier for holes is 0.71 eV above one group's measured value. Nitrogen moves the valence edge, and this design may miss by another amount.", "quench_ps": 13.8, "partly_crystallised": false, "strongest_bragg_peak_of_the_cations": 0.301, "barriers_ev": {"electrons": -0.062, "holes": 2.028}, "r2scan_gap_at_one_k_point_ev": 1.49, "largest_force_left_ev_angstrom": 0.102, "structure_from_learned_potential": {"lattice_angstrom": [[9.228, 5.328, 0.0], [-9.228, 5.328, 0.0], [0.0, 0.0, 44.495]], "sites_fractional": [["Si", 0.9969, 0.5044, 0.6172], ["Si", 0.167, 0.8403, 0.6155], ["Si", 0.9971, 0.9991, 0.6163], ["Si", 0.1648, 0.3347, 0.6166], ["Si", 0.3316, 0.6686, 0.6154], ["Si", 0.3333, 0.1644, 0.6165], ["Si", 0.496, 0.4987, 0.6162], ["Si", 0.6636, 0.8357, 0.615], ["Si", 0.4954, 0.9979, 0.6166], ["Si", 0.6708, 0.3383, 0.6188], ["Si", 0.8352, 0.6728, 0.6155], ["Si", 0.8301, 0.1654, 0.6168], ["C", 0.1652, 0.668, 0.6026], ["C", 0.3339, 0.0019, 0.6008], ["C", 0.166, 0.1688, 0.603], ["C", 0.3311, 0.5004, 0.6021], ["C", 0.4969, 0.8332, 0.6014], ["C", 0.5009, 0.3347, 0.6036], ["C", 0.663, 0.666, 0.6021], ["C", 0.8312, 0.0009, 0.6016], ["C", 0.6642, 0.1679, 0.6032], ["C", 0.8331, 0.5029, 0.6019], ["C", 0.9995, 0.8365, 0.6004], ["C", 0.9984, 0.3358, 0.6035], ["Si", 0.166, 0.6667, 0.5597], ["Si", 0.3336, 0.0004, 0.5592], ["Si", 0.1665, 0.1669, 0.5599], ["Si", 0.3331, 0.5001, 0.5593], ["Si", 0.4992, 0.8333, 0.5591], ["Si", 0.5007, 0.3336, 0.5602], ["Si", 0.666, 0.6662, 0.5595], ["Si", 0.8329, 0.0, 0.5594], ["Si", 0.666, 0.167, 0.5602], ["Si", 0.8333, 0.5002, 0.5597], ["Si", 0.9999, 0.8339, 0.5591], ["Si", 0.9996, 0.3339, 0.56], ["C", 0.1667, 0.5, 0.5453], ["C", 0.3333, 0.8333, 0.5453], ["C", 0.1667, 1.0, 0.5453], ["C", 0.3333, 0.3333, 0.5453], ["C", 0.5, 0.6667, 0.5453], ["C", 0.5, 0.1667, 0.5453], ["C", 0.6667, 0.5, 0.5453], ["C", 0.8333, 0.8333, 0.5453], ["C", 0.6667, 1.0, 0.5453], ["C", 0.8333, 0.3333, 0.5453], ["C", 0.0, 0.6667, 0.5453], ["C", 0.0, 0.1667, 0.5453], ["Si", 0.1667, 0.5, 0.5027], ["Si", 0.3333, 0.8333, 0.5027], ["Si", 0.1667, 1.0, 0.5027], ["Si", 0.3333, 0.3333, 0.5027], ["Si", 0.5, 0.6667, 0.5027], ["Si", 0.5, 0.1667, 0.5027], ["Si", 0.6667, 0.5, 0.5027], ["Si", 0.8333, 0.8333, 0.5027], ["Si", 0.6667, 1.0, 0.5027], ["Si", 0.8333, 0.3333, 0.5027], ["Si", 0.0, 0.6667, 0.5027], ["Si", 0.0, 0.1667, 0.5027], ["C", 0.1667, 0.6667, 0.4885], ["C", 0.3333, 0.0, 0.4885], ["C", 0.1667, 0.1667, 0.4885], ["C", 0.3333, 0.5, 0.4885], ["C", 0.5, 0.8333, 0.4885], ["C", 0.5, 0.3333, 0.4885], ["C", 0.6667, 0.6667, 0.4885], ["C", 0.8333, 0.0, 0.4885], ["C", 0.6667, 0.1667, 0.4885], ["C", 0.8333, 0.5, 0.4885], ["C", 0.0, 0.8333, 0.4885], ["C", 0.0, 0.3333, 0.4885], ["Si", 0.1667, 0.6667, 0.4461], ["Si", 0.3333, 0.0, 0.4461], ["Si", 0.1667, 0.1667, 0.4461], ["Si", 0.3333, 0.5, 0.4461], ["Si", 0.5, 0.8333, 0.4461], ["Si", 0.5, 0.3333, 0.4461], ["Si", 0.6667, 0.6667, 0.4461], ["Si", 0.8333, 0.0, 0.4461], ["Si", 0.6667, 0.1667, 0.4461], ["Si", 0.8333, 0.5, 0.4461], ["Si", 0.0, 0.8333, 0.4461], ["Si", 0.0, 0.3333, 0.4461], ["C", 1.0, 0.5, 0.4321], ["C", 0.1667, 0.8333, 0.4321], ["C", 0.0, 0.0, 0.4321], ["C", 0.1667, 0.3333, 0.4321], ["C", 0.3333, 0.6667, 0.4321], ["C", 0.3333, 0.1667, 0.4321], ["C", 0.5, 0.5, 0.4321], ["C", 0.6667, 0.8333, 0.4321], ["C", 0.5, 1.0, 0.4321], ["C", 0.6667, 0.3333, 0.4321], ["C", 0.8333, 0.6667, 0.4321], ["C", 0.8333, 0.1667, 0.4321], ["Si", 1.0, 0.5, 0.3895], ["Si", 0.1667, 0.8333, 0.3895], ["Si", 0.0, 0.0, 0.3895], ["Si", 0.1667, 0.3333, 0.3895], ["Si", 0.3333, 0.6667, 0.3895], ["Si", 0.3333, 0.1667, 0.3895], ["Si", 0.5, 0.5, 0.3895], ["Si", 0.6667, 0.8333, 0.3895], ["Si", 0.5, 1.0, 0.3895], ["Si", 0.6667, 0.3333, 0.3895], ["Si", 0.8333, 0.6667, 0.3895], ["Si", 0.8333, 0.1667, 0.3895], ["C", 0.1667, 0.6667, 0.3754], ["C", 0.3333, 0.0, 0.3754], ["C", 0.1667, 0.1667, 0.3754], ["C", 0.3333, 0.5, 0.3754], ["C", 0.5, 0.8333, 0.3754], ["C", 0.5, 0.3333, 0.3754], ["C", 0.6667, 0.6667, 0.3754], ["C", 0.8333, 0.0, 0.3754], ["C", 0.6667, 0.1667, 0.3754], ["C", 0.8333, 0.5, 0.3754], ["C", 0.0, 0.8333, 0.3754], ["C", 0.0, 0.3333, 0.3754], ["H", 0.1667, 0.6667, 0.3513], ["H", 0.3333, 0.0, 0.3513], ["H", 0.1667, 0.1667, 0.3513], ["H", 0.3333, 0.5, 0.3513], ["H", 0.5, 0.8333, 0.3513], ["H", 0.5, 0.3333, 0.3513], ["H", 0.6667, 0.6667, 0.3513], ["H", 0.8333, 0.0, 0.3513], ["H", 0.6667, 0.1667, 0.3513], ["H", 0.8333, 0.5, 0.3513], ["H", 0.0, 0.8333, 0.3513], ["H", 0.0, 0.3333, 0.3513], ["Si", 0.0079, 0.5047, 0.9989], ["Si", 0.1695, 0.8401, 0.9978], ["Si", 1.0, 0.0068, 0.9975], ["Si", 0.1716, 0.3336, 0.0015], ["Si", 0.3311, 0.6651, 0.0004], ["Si", 0.3385, 0.1709, 0.0004], ["Si", 0.5035, 0.5046, 0.0017], ["Si", 0.6634, 0.8307, 0.0007], ["Si", 0.5019, 0.0036, 0.9999], ["Si", 0.6714, 0.3389, 0.0001], ["Si", 0.8396, 0.6768, 0.9994], ["Si", 0.8328, 0.172, 0.9998], ["C", 0.1693, 0.6716, 0.0136], ["C", 0.3353, 0.0032, 0.0143], ["C", 0.1682, 0.1669, 0.014], ["C", 0.3354, 0.5018, 0.0151], ["C", 0.4989, 0.8331, 0.0136], ["C", 0.503, 0.3378, 0.0146], ["C", 0.6696, 0.669, 0.0149], ["C", 0.8314, 0.0015, 0.0128], ["C", 0.6682, 0.17, 0.0146], ["C", 0.8407, 0.5073, 0.0133], ["C", 0.0043, 0.842, 0.0135], ["C", 0.0038, 0.3357, 0.0139], ["Si", 0.1668, 0.6678, 0.0562], ["Si", 0.3332, 0.0003, 0.0563], ["Si", 0.1664, 0.1657, 0.0565], ["Si", 0.3335, 0.5002, 0.0572], ["Si", 0.4995, 0.8333, 0.0564], ["Si", 0.5005, 0.3338, 0.0568], ["Si", 0.6676, 0.6669, 0.057], ["Si", 0.8331, 0.0001, 0.056], ["Si", 0.6668, 0.1672, 0.0565], ["Si", 0.8352, 0.5017, 0.0559], ["Si", 0.0013, 0.8353, 0.0559], ["Si", 0.0004, 0.3339, 0.0564], ["C", 0.1667, 0.5, 0.0706], ["C", 0.3333, 0.8333, 0.0706], ["C", 0.1667, 1.0, 0.0706], ["C", 0.3333, 0.3333, 0.0706], ["C", 0.5, 0.6667, 0.0706], ["C", 0.5, 0.1667, 0.0706], ["C", 0.6667, 0.5, 0.0706], ["C", 0.8333, 0.8333, 0.0706], ["C", 0.6667, 1.0, 0.0706], ["C", 0.8333, 0.3333, 0.0706], ["C", 0.0, 0.6667, 0.0706], ["C", 0.0, 0.1667, 0.0706], ["Si", 0.1667, 0.5, 0.1132], ["Si", 0.3333, 0.8333, 0.1132], ["Si", 0.1667, 1.0, 0.1132], ["Si", 0.3333, 0.3333, 0.1132], ["Si", 0.5, 0.6667, 0.1132], ["Si", 0.5, 0.1667, 0.1132], ["Si", 0.6667, 0.5, 0.1132], ["Si", 0.8333, 0.8333, 0.1132], ["Si", 0.6667, 1.0, 0.1132], ["Si", 0.8333, 0.3333, 0.1132], ["Si", 0.0, 0.6667, 0.1132], ["Si", 0.0, 0.1667, 0.1132], ["C", 0.1667, 0.6667, 0.1273], ["C", 0.3333, 0.0, 0.1273], ["C", 0.1667, 0.1667, 0.1273], ["C", 0.3333, 0.5, 0.1273], ["C", 0.5, 0.8333, 0.1273], ["C", 0.5, 0.3333, 0.1273], ["C", 0.6667, 0.6667, 0.1273], ["C", 0.8333, 0.0, 0.1273], ["C", 0.6667, 0.1667, 0.1273], ["C", 0.8333, 0.5, 0.1273], ["C", 0.0, 0.8333, 0.1273], ["C", 0.0, 0.3333, 0.1273], ["Si", 0.1667, 0.6667, 0.1698], ["Si", 0.3333, 0.0, 0.1698], ["Si", 0.1667, 0.1667, 0.1698], ["Si", 0.3333, 0.5, 0.1698], ["Si", 0.5, 0.8333, 0.1698], ["Si", 0.5, 0.3333, 0.1698], ["Si", 0.6667, 0.6667, 0.1698], ["Si", 0.8333, 0.0, 0.1698], ["Si", 0.6667, 0.1667, 0.1698], ["Si", 0.8333, 0.5, 0.1698], ["Si", 0.0, 0.8333, 0.1698], ["Si", 0.0, 0.3333, 0.1698], ["C", 1.0, 0.5, 0.1838], ["C", 0.1667, 0.8333, 0.1838], ["C", 0.0, 0.0, 0.1838], ["C", 0.1667, 0.3333, 0.1838], ["C", 0.3333, 0.6667, 0.1838], ["C", 0.3333, 0.1667, 0.1838], ["C", 0.5, 0.5, 0.1838], ["C", 0.6667, 0.8333, 0.1838], ["C", 0.5, 1.0, 0.1838], ["C", 0.6667, 0.3333, 0.1838], ["C", 0.8333, 0.6667, 0.1838], ["C", 0.8333, 0.1667, 0.1838], ["Si", 1.0, 0.5, 0.2263], ["Si", 0.1667, 0.8333, 0.2263], ["Si", 0.0, 0.0, 0.2263], ["Si", 0.1667, 0.3333, 0.2263], ["Si", 0.3333, 0.6667, 0.2263], ["Si", 0.3333, 0.1667, 0.2263], ["Si", 0.5, 0.5, 0.2263], ["Si", 0.6667, 0.8333, 0.2263], ["Si", 0.5, 1.0, 0.2263], ["Si", 0.6667, 0.3333, 0.2263], ["Si", 0.8333, 0.6667, 0.2263], ["Si", 0.8333, 0.1667, 0.2263], ["C", 0.1667, 0.6667, 0.2405], ["C", 0.3333, 0.0, 0.2405], ["C", 0.1667, 0.1667, 0.2405], ["C", 0.3333, 0.5, 0.2405], ["C", 0.5, 0.8333, 0.2405], ["C", 0.5, 0.3333, 0.2405], ["C", 0.6667, 0.6667, 0.2405], ["C", 0.8333, 0.0, 0.2405], ["C", 0.6667, 0.1667, 0.2405], ["C", 0.8333, 0.5, 0.2405], ["C", 0.0, 0.8333, 0.2405], ["C", 0.0, 0.3333, 0.2405], ["H", 0.1667, 0.6667, 0.2646], ["H", 0.3333, 0.0, 0.2646], ["H", 0.1667, 0.1667, 0.2646], ["H", 0.3333, 0.5, 0.2646], ["H", 0.5, 0.8333, 0.2646], ["H", 0.5, 0.3333, 0.2646], ["H", 0.6667, 0.6667, 0.2646], ["H", 0.8333, 0.0, 0.2646], ["H", 0.6667, 0.1667, 0.2646], ["H", 0.8333, 0.5, 0.2646], ["H", 0.0, 0.8333, 0.2646], ["H", 0.0, 0.3333, 0.2646], ["N", 0.1618, 0.8466, 0.6529], ["Ta", 0.7889, 0.3634, 0.7759], ["O", 0.8659, 0.1736, 0.8593], ["N", 0.9848, 0.8663, 0.8091], ["O", 0.8322, 0.19, 0.9633], ["O", 0.6545, 0.2486, 0.8621], ["Al", 0.4556, 0.8513, 0.6826], ["O", 0.031, 0.3075, 0.9178], ["N", 0.7948, 0.9915, 0.8061], ["N", 0.9901, 0.0264, 0.9578], ["Al", 0.7464, 0.563, 0.8968], ["N", 0.4044, 0.0297, 0.9044], ["Al", 0.8216, 0.8429, 0.9429], ["O", 0.1017, 0.208, 0.833], ["O", 0.9986, 0.4111, 0.7693], ["Al", 0.8337, 0.4123, 0.6814], ["Al", 0.6019, 0.7167, 0.7291], ["O", 0.4798, 0.972, 0.6526], ["Al", 0.1592, 0.4527, 0.9404], ["Al", 0.5797, 0.2193, 0.8988], ["Al", 0.0533, 0.6767, 0.9384], ["O", 0.4905, 0.012, 0.8197], ["O", 0.1261, 0.8716, 0.8691], ["O", 0.6212, 0.9858, 0.7036], ["O", 0.1204, 0.7788, 0.7567], ["O", 0.9885, 0.5201, 0.655], ["O", 0.1845, 0.3623, 0.6545], ["N", 0.3279, 0.7351, 0.8634], ["O", 0.9218, 0.5796, 0.7048], ["Al", 0.3644, 0.3601, 0.8937], ["O", 0.7302, 0.7131, 0.9113], ["N", 0.0233, 0.505, 0.9598], ["O", 0.3355, 0.1497, 0.6525], ["N", 0.224, 0.1758, 0.9029], ["Ta", 0.6163, 0.951, 0.7861], ["O", 0.4872, 0.7745, 0.9121], ["Al", 0.3599, 0.826, 0.8269], ["Al", 0.7564, 0.5379, 0.8232], ["Al", 0.7222, 0.8408, 0.8861], ["O", 0.2124, 0.1152, 0.7088], ["N", 0.3472, 0.1803, 0.9609], ["O", 0.4544, 0.6846, 0.7035], ["Al", 0.4843, 0.6593, 0.9434], ["N", 0.3369, 0.4418, 0.8573], ["Al", 0.4046, 0.6312, 0.8825], ["O", 0.9242, 0.0632, 0.7046], ["O", 0.3629, 0.2736, 0.7904], ["O", 0.3268, 0.6352, 0.9633], ["Al", 0.8499, 0.3101, 0.8732], ["Al", 0.0956, 0.1636, 0.7237], ["O", 0.7186, 0.1616, 0.7715], ["Al", 0.2884, 0.2671, 0.8269], ["Ta", 0.5356, 0.4165, 0.7733], ["Al", 0.9716, 0.7261, 0.7301], ["O", 0.346, 0.5063, 0.9155], ["N", 0.4709, 0.7701, 0.8045], ["Al", 0.8353, 0.3877, 0.9418], ["N", 0.4894, 0.5131, 0.6573], ["Al", 0.3486, 0.0107, 0.9465], ["O", 0.1692, 0.7427, 0.8208], ["N", 0.7954, 0.2664, 0.7084], ["Al", 0.6703, 0.6757, 0.6659], ["Al", 0.9579, 0.8182, 0.85], ["O", 0.2836, 0.6564, 0.7537], ["Al", 0.5215, 0.3594, 0.9474], ["Al", 0.1779, 0.1632, 0.9427], ["Al", 0.9055, 0.1379, 0.9334], ["Ta", 0.3334, 0.5086, 0.678], ["Al", 0.801, 0.1143, 0.6897], ["N", 0.6722, 0.3494, 0.9626], ["O", 0.7644, 0.2704, 0.91], ["O", 0.991, 0.0021, 0.6523], ["Ta", 0.8922, 0.9186, 0.7778], ["O", 0.8503, 0.7107, 0.9634], ["O", 0.3613, 0.1675, 0.847], ["O", 0.7358, 0.7595, 0.7014], ["N", 0.6508, 0.3577, 0.7482], ["Ta", 0.1892, 0.4663, 0.7628], ["O", 0.8811, 0.5554, 0.9192], ["Al", 0.2608, 0.0517, 0.8814], ["O", 0.5043, 0.5094, 0.9636], ["O", 0.6547, 0.8249, 0.652], ["Ta", 0.4666, 0.6069, 0.8229], ["N", 0.608, 0.5679, 0.8062], ["O", 0.1699, 0.6981, 0.9071], ["O", 0.4711, 0.9657, 0.7566], ["O", 0.8334, 0.1663, 0.6529], ["O", 0.8761, 0.9191, 0.8618], ["O", 0.3338, 0.6612, 0.6541], ["O", 0.6918, 0.3535, 0.655], ["O", 0.4704, 0.149, 0.7033], ["Ta", 0.6063, 0.1462, 0.7262], ["O", 0.0315, 0.8518, 0.7003], ["Al", 0.3632, 0.8367, 0.9001], ["O", 0.4914, 1.0, 0.9637], ["Al", 0.1459, 0.3965, 0.8416], ["N", 0.1762, 0.847, 0.9592], ["O", 0.7962, 0.9704, 0.9157], ["O", 0.0356, 0.09, 0.7605], ["O", 0.5753, 0.7083, 0.8619], ["N", 0.2608, 0.4673, 0.8038], ["Al", 0.9098, 0.9052, 0.6846], ["Al", 0.9139, 0.0719, 0.8389], ["Al", 0.0494, 0.7461, 0.794], ["O", 0.1851, 0.3278, 0.9641], ["O", 0.6768, 0.8569, 0.7566], ["O", 0.0343, 0.4668, 0.8585], ["O", 0.1958, 0.3657, 0.7256], ["N", 0.308, 0.8582, 0.7034], ["N", 0.5526, 0.3861, 0.9054], ["Al", 0.5325, 0.1857, 0.8318], ["O", 0.5117, 0.5404, 0.7463], ["N", 0.8416, 0.62, 0.8589], ["Ta", 0.2675, 0.0033, 0.6842], ["O", 0.6505, 0.8035, 0.9634], ["Al", 0.1238, 0.6746, 0.8646], ["Al", 0.299, 0.8241, 0.7423], ["Al", 0.0023, 0.6982, 0.6707], ["N", 0.654, 0.3451, 0.8082], ["N", 0.8363, 0.6859, 0.6539], ["O", 0.8931, 0.568, 0.7947], ["O", 0.8565, 0.7537, 0.7537]]}, "structure_after_r2scan": {"lattice_angstrom": [[9.228, 5.328, 0.0], [-9.228, 5.328, 0.0], [0.0, 0.0, 44.495]], "sites_fractional": [["Si", 0.9962, 0.5012, 0.6166], ["Si", 0.1661, 0.8373, 0.6154], ["Si", 0.9971, 0.9976, 0.6162], ["Si", 0.1642, 0.3327, 0.6162], ["Si", 0.332, 0.6682, 0.6139], ["Si", 0.3324, 0.1612, 0.6167], ["Si", 0.4969, 0.4966, 0.6148], ["Si", 0.6638, 0.8341, 0.6147], ["Si", 0.4948, 0.9957, 0.6166], ["Si", 0.6702, 0.3356, 0.6183], ["Si", 0.8363, 0.6717, 0.6152], ["Si", 0.8302, 0.1633, 0.6168], ["C", 0.1645, 0.6659, 0.6022], ["C", 0.3334, 0.9996, 0.6009], ["C", 0.1662, 0.1672, 0.6031], ["C", 0.331, 0.4992, 0.6016], ["C", 0.4979, 0.8326, 0.601], ["C", 0.5001, 0.3314, 0.6034], ["C", 0.664, 0.6653, 0.6017], ["C", 0.8314, 0.9994, 0.6016], ["C", 0.6641, 0.1655, 0.6033], ["C", 0.8326, 0.5013, 0.6017], ["C", 1.0, 0.8354, 0.6003], ["C", 0.9979, 0.3335, 0.6033], ["Si", 0.1658, 0.6664, 0.5594], ["Si", 0.3333, 1.0, 0.5592], ["Si", 0.1664, 0.1665, 0.5599], ["Si", 0.3328, 0.4996, 0.559], ["Si", 0.4997, 0.8336, 0.5589], ["Si", 0.5005, 0.3327, 0.56], ["Si", 0.6664, 0.6662, 0.5592], ["Si", 0.8329, 0.9998, 0.5594], ["Si", 0.6658, 0.1664, 0.5602], ["Si", 0.8332, 0.5, 0.5596], ["Si", 0.0001, 0.8338, 0.559], ["Si", 0.9994, 0.3333, 0.5599], ["C", 0.1667, 0.5, 0.5453], ["C", 0.3333, 0.8333, 0.5453], ["C", 0.1667, 1.0, 0.5453], ["C", 0.3333, 0.3333, 0.5453], ["C", 0.5, 0.6667, 0.5453], ["C", 0.5, 0.1667, 0.5453], ["C", 0.6667, 0.5, 0.5453], ["C", 0.8333, 0.8333, 0.5453], ["C", 0.6667, 1.0, 0.5453], ["C", 0.8333, 0.3333, 0.5453], ["C", 0.0, 0.6667, 0.5453], ["C", 0.0, 0.1667, 0.5453], ["Si", 0.1667, 0.5, 0.5027], ["Si", 0.3333, 0.8333, 0.5027], ["Si", 0.1667, 1.0, 0.5027], ["Si", 0.3333, 0.3333, 0.5027], ["Si", 0.5, 0.6667, 0.5027], ["Si", 0.5, 0.1667, 0.5027], ["Si", 0.6667, 0.5, 0.5027], ["Si", 0.8333, 0.8333, 0.5027], ["Si", 0.6667, 1.0, 0.5027], ["Si", 0.8333, 0.3333, 0.5027], ["Si", 0.0, 0.6667, 0.5027], ["Si", 0.0, 0.1667, 0.5027], ["C", 0.1667, 0.6667, 0.4885], ["C", 0.3333, 0.0, 0.4885], ["C", 0.1667, 0.1667, 0.4885], ["C", 0.3333, 0.5, 0.4885], ["C", 0.5, 0.8333, 0.4885], ["C", 0.5, 0.3333, 0.4885], ["C", 0.6667, 0.6667, 0.4885], ["C", 0.8333, 0.0, 0.4885], ["C", 0.6667, 0.1667, 0.4885], ["C", 0.8333, 0.5, 0.4885], ["C", 0.0, 0.8333, 0.4885], ["C", 0.0, 0.3333, 0.4885], ["Si", 0.1667, 0.6667, 0.4461], ["Si", 0.3333, 0.0, 0.4461], ["Si", 0.1667, 0.1667, 0.4461], ["Si", 0.3333, 0.5, 0.4461], ["Si", 0.5, 0.8333, 0.4461], ["Si", 0.5, 0.3333, 0.4461], ["Si", 0.6667, 0.6667, 0.4461], ["Si", 0.8333, 0.0, 0.4461], ["Si", 0.6667, 0.1667, 0.4461], ["Si", 0.8333, 0.5, 0.4461], ["Si", 0.0, 0.8333, 0.4461], ["Si", 0.0, 0.3333, 0.4461], ["C", 1.0, 0.5, 0.4321], ["C", 0.1667, 0.8333, 0.4321], ["C", 0.0, 0.0, 0.4321], ["C", 0.1667, 0.3333, 0.4321], ["C", 0.3333, 0.6667, 0.4321], ["C", 0.3333, 0.1667, 0.4321], ["C", 0.5, 0.5, 0.4321], ["C", 0.6667, 0.8333, 0.4321], ["C", 0.5, 1.0, 0.4321], ["C", 0.6667, 0.3333, 0.4321], ["C", 0.8333, 0.6667, 0.4321], ["C", 0.8333, 0.1667, 0.4321], ["Si", 1.0, 0.5, 0.3895], ["Si", 0.1667, 0.8333, 0.3895], ["Si", 0.0, 0.0, 0.3895], ["Si", 0.1667, 0.3333, 0.3895], ["Si", 0.3333, 0.6667, 0.3895], ["Si", 0.3333, 0.1667, 0.3895], ["Si", 0.5, 0.5, 0.3895], ["Si", 0.6667, 0.8333, 0.3895], ["Si", 0.5, 1.0, 0.3895], ["Si", 0.6667, 0.3333, 0.3895], ["Si", 0.8333, 0.6667, 0.3895], ["Si", 0.8333, 0.1667, 0.3895], ["C", 0.1667, 0.6667, 0.3754], ["C", 0.3333, 0.0, 0.3754], ["C", 0.1667, 0.1667, 0.3754], ["C", 0.3333, 0.5, 0.3754], ["C", 0.5, 0.8333, 0.3754], ["C", 0.5, 0.3333, 0.3754], ["C", 0.6667, 0.6667, 0.3754], ["C", 0.8333, 0.0, 0.3754], ["C", 0.6667, 0.1667, 0.3754], ["C", 0.8333, 0.5, 0.3754], ["C", 0.0, 0.8333, 0.3754], ["C", 0.0, 0.3333, 0.3754], ["H", 0.1667, 0.6667, 0.3513], ["H", 0.3333, 0.0, 0.3513], ["H", 0.1667, 0.1667, 0.3513], ["H", 0.3333, 0.5, 0.3513], ["H", 0.5, 0.8333, 0.3513], ["H", 0.5, 0.3333, 0.3513], ["H", 0.6667, 0.6667, 0.3513], ["H", 0.8333, 0.0, 0.3513], ["H", 0.6667, 0.1667, 0.3513], ["H", 0.8333, 0.5, 0.3513], ["H", 0.0, 0.8333, 0.3513], ["H", 0.0, 0.3333, 0.3513], ["Si", 0.0067, 0.5001, 0.9991], ["Si", 0.1668, 0.8354, 0.9979], ["Si", 0.9971, 0.0023, 0.9979], ["Si", 0.1699, 0.3297, 0.0015], ["Si", 0.3307, 0.6621, 0.0001], ["Si", 0.3367, 0.1668, 0.0006], ["Si", 0.5022, 0.5008, 0.0018], ["Si", 0.6617, 0.8274, 0.0009], ["Si", 0.5008, 0.9998, 0.9999], ["Si", 0.6703, 0.3353, 1.0], ["Si", 0.8376, 0.6728, 0.9996], ["Si", 0.831, 0.1686, 1.0], ["C", 0.1684, 0.6682, 0.0134], ["C", 0.3339, 0.9996, 0.0141], ["C", 0.1668, 0.1635, 0.014], ["C", 0.3341, 0.4986, 0.0148], ["C", 0.4977, 0.8304, 0.0136], ["C", 0.5017, 0.3344, 0.0144], ["C", 0.6679, 0.6657, 0.0149], ["C", 0.8295, 0.9986, 0.0128], ["C", 0.6666, 0.1667, 0.0145], ["C", 0.8393, 0.5038, 0.0131], ["C", 0.0025, 0.8383, 0.0136], ["C", 0.0025, 0.3319, 0.014], ["Si", 0.1668, 0.6672, 0.0561], ["Si", 0.3328, 0.9996, 0.0564], ["Si", 0.1661, 0.165, 0.0566], ["Si", 0.3333, 0.4997, 0.057], ["Si", 0.4992, 0.8327, 0.0564], ["Si", 0.5003, 0.3334, 0.0568], ["Si", 0.6671, 0.6663, 0.057], ["Si", 0.8325, 0.9995, 0.0561], ["Si", 0.6665, 0.1666, 0.0566], ["Si", 0.835, 0.5011, 0.056], ["Si", 0.001, 0.8347, 0.056], ["Si", 0.0002, 0.3332, 0.0565], ["C", 0.1667, 0.5, 0.0706], ["C", 0.3333, 0.8333, 0.0706], ["C", 0.1667, 1.0, 0.0706], ["C", 0.3333, 0.3333, 0.0706], ["C", 0.5, 0.6667, 0.0706], ["C", 0.5, 0.1667, 0.0706], ["C", 0.6667, 0.5, 0.0706], ["C", 0.8333, 0.8333, 0.0706], ["C", 0.6667, 1.0, 0.0706], ["C", 0.8333, 0.3333, 0.0706], ["C", 0.0, 0.6667, 0.0706], ["C", 0.0, 0.1667, 0.0706], ["Si", 0.1667, 0.5, 0.1132], ["Si", 0.3333, 0.8333, 0.1132], ["Si", 0.1667, 1.0, 0.1132], ["Si", 0.3333, 0.3333, 0.1132], ["Si", 0.5, 0.6667, 0.1132], ["Si", 0.5, 0.1667, 0.1132], ["Si", 0.6667, 0.5, 0.1132], ["Si", 0.8333, 0.8333, 0.1132], ["Si", 0.6667, 1.0, 0.1132], ["Si", 0.8333, 0.3333, 0.1132], ["Si", 0.0, 0.6667, 0.1132], ["Si", 0.0, 0.1667, 0.1132], ["C", 0.1667, 0.6667, 0.1273], ["C", 0.3333, 0.0, 0.1273], ["C", 0.1667, 0.1667, 0.1273], ["C", 0.3333, 0.5, 0.1273], ["C", 0.5, 0.8333, 0.1273], ["C", 0.5, 0.3333, 0.1273], ["C", 0.6667, 0.6667, 0.1273], ["C", 0.8333, 0.0, 0.1273], ["C", 0.6667, 0.1667, 0.1273], ["C", 0.8333, 0.5, 0.1273], ["C", 0.0, 0.8333, 0.1273], ["C", 0.0, 0.3333, 0.1273], ["Si", 0.1667, 0.6667, 0.1698], ["Si", 0.3333, 0.0, 0.1698], ["Si", 0.1667, 0.1667, 0.1698], ["Si", 0.3333, 0.5, 0.1698], ["Si", 0.5, 0.8333, 0.1698], ["Si", 0.5, 0.3333, 0.1698], ["Si", 0.6667, 0.6667, 0.1698], ["Si", 0.8333, 0.0, 0.1698], ["Si", 0.6667, 0.1667, 0.1698], ["Si", 0.8333, 0.5, 0.1698], ["Si", 0.0, 0.8333, 0.1698], ["Si", 0.0, 0.3333, 0.1698], ["C", 1.0, 0.5, 0.1838], ["C", 0.1667, 0.8333, 0.1838], ["C", 0.0, 0.0, 0.1838], ["C", 0.1667, 0.3333, 0.1838], ["C", 0.3333, 0.6667, 0.1838], ["C", 0.3333, 0.1667, 0.1838], ["C", 0.5, 0.5, 0.1838], ["C", 0.6667, 0.8333, 0.1838], ["C", 0.5, 1.0, 0.1838], ["C", 0.6667, 0.3333, 0.1838], ["C", 0.8333, 0.6667, 0.1838], ["C", 0.8333, 0.1667, 0.1838], ["Si", 1.0, 0.5, 0.2263], ["Si", 0.1667, 0.8333, 0.2263], ["Si", 0.0, 0.0, 0.2263], ["Si", 0.1667, 0.3333, 0.2263], ["Si", 0.3333, 0.6667, 0.2263], ["Si", 0.3333, 0.1667, 0.2263], ["Si", 0.5, 0.5, 0.2263], ["Si", 0.6667, 0.8333, 0.2263], ["Si", 0.5, 1.0, 0.2263], ["Si", 0.6667, 0.3333, 0.2263], ["Si", 0.8333, 0.6667, 0.2263], ["Si", 0.8333, 0.1667, 0.2263], ["C", 0.1667, 0.6667, 0.2405], ["C", 0.3333, 0.0, 0.2405], ["C", 0.1667, 0.1667, 0.2405], ["C", 0.3333, 0.5, 0.2405], ["C", 0.5, 0.8333, 0.2405], ["C", 0.5, 0.3333, 0.2405], ["C", 0.6667, 0.6667, 0.2405], ["C", 0.8333, 0.0, 0.2405], ["C", 0.6667, 0.1667, 0.2405], ["C", 0.8333, 0.5, 0.2405], ["C", 0.0, 0.8333, 0.2405], ["C", 0.0, 0.3333, 0.2405], ["H", 0.1667, 0.6667, 0.2646], ["H", 0.3333, 0.0, 0.2646], ["H", 0.1667, 0.1667, 0.2646], ["H", 0.3333, 0.5, 0.2646], ["H", 0.5, 0.8333, 0.2646], ["H", 0.5, 0.3333, 0.2646], ["H", 0.6667, 0.6667, 0.2646], ["H", 0.8333, 0.0, 0.2646], ["H", 0.6667, 0.1667, 0.2646], ["H", 0.8333, 0.5, 0.2646], ["H", 0.0, 0.8333, 0.2646], ["H", 0.0, 0.3333, 0.2646], ["N", 0.1583, 0.8385, 0.653], ["Ta", 0.7721, 0.3389, 0.7784], ["O", 0.9138, 0.2085, 0.8522], ["N", 0.9591, 0.8303, 0.8109], ["O", 0.83, 0.1864, 0.9631], ["O", 0.6538, 0.217, 0.8623], ["Al", 0.4563, 0.8452, 0.6821], ["O", 0.0254, 0.2957, 0.9174], ["N", 0.7806, 0.9698, 0.8067], ["N", 0.985, 0.0192, 0.9578], ["Al", 0.7381, 0.5488, 0.8984], ["N", 0.4003, 0.0161, 0.9047], ["Al", 0.817, 0.8346, 0.9435], ["O", 0.0983, 0.1662, 0.8321], ["O", 0.9784, 0.3921, 0.7714], ["Al", 0.8307, 0.3991, 0.6808], ["Al", 0.598, 0.6937, 0.7292], ["O", 0.4757, 0.9668, 0.6526], ["Al", 0.1552, 0.4437, 0.9402], ["Al", 0.5767, 0.2045, 0.899], ["Al", 0.0523, 0.668, 0.9389], ["O", 0.4845, 0.9909, 0.8193], ["O", 0.1103, 0.85, 0.8706], ["O", 0.6204, 0.9734, 0.703], ["O", 0.1079, 0.7577, 0.7574], ["O", 0.9864, 0.5131, 0.6544], ["O", 0.1823, 0.3602, 0.6542], ["N", 0.3258, 0.726, 0.8643], ["O", 0.916, 0.5641, 0.7043], ["Al", 0.3553, 0.3415, 0.8943], ["O", 0.7181, 0.698, 0.9128], ["N", 0.0222, 0.497, 0.9598], ["O", 0.3326, 0.1423, 0.6528], ["N", 0.2153, 0.1577, 0.9034], ["Ta", 0.6009, 0.9262, 0.7864], ["O", 0.494, 0.7636, 0.9109], ["Al", 0.3502, 0.8059, 0.8271], ["Al", 0.7391, 0.5193, 0.8242], ["Al", 0.6998, 0.8198, 0.888], ["O", 0.207, 0.0962, 0.7096], ["N", 0.3445, 0.1731, 0.9608], ["O", 0.4514, 0.6698, 0.7037], ["Al", 0.4848, 0.6501, 0.9437], ["N", 0.3194, 0.4146, 0.8581], ["Al", 0.3912, 0.6105, 0.8825], ["O", 0.9199, 0.0463, 0.7046], ["O", 0.3494, 0.2502, 0.7904], ["O", 0.3282, 0.6318, 0.9628], ["Al", 0.8548, 0.3056, 0.8739], ["Al", 0.0835, 0.1315, 0.7266], ["O", 0.7067, 0.1387, 0.7716], ["Al", 0.2826, 0.2428, 0.8277], ["Ta", 0.5216, 0.3935, 0.7735], ["Al", 0.9602, 0.7062, 0.7306], ["O", 0.3386, 0.493, 0.9158], ["N", 0.4546, 0.7439, 0.8047], ["Al", 0.8346, 0.3773, 0.9424], ["N", 0.4919, 0.5105, 0.6553], ["Al", 0.3447, 0.002, 0.947], ["O", 0.1611, 0.7271, 0.8217], ["N", 0.7887, 0.2517, 0.7079], ["Al", 0.6701, 0.6707, 0.6651], ["Al", 0.937, 0.7948, 0.8522], ["O", 0.2647, 0.6279, 0.752], ["Al", 0.5178, 0.3489, 0.9478], ["Al", 0.1735, 0.1525, 0.9433], ["Al", 0.9023, 0.1268, 0.9345], ["Ta", 0.3401, 0.5119, 0.6751], ["Al", 0.801, 0.1022, 0.6895], ["N", 0.6712, 0.3435, 0.9623], ["O", 0.7642, 0.263, 0.9098], ["O", 0.9908, 0.9967, 0.6523], ["Ta", 0.8689, 0.8805, 0.7793], ["O", 0.8474, 0.7047, 0.9636], ["O", 0.3574, 0.1456, 0.848], ["O", 0.7308, 0.7457, 0.7011], ["N", 0.6411, 0.3364, 0.7492], ["Ta", 0.1681, 0.4423, 0.7658], ["O", 0.8803, 0.548, 0.9194], ["Al", 0.2513, 0.0323, 0.8823], ["O", 0.5028, 0.502, 0.9632], ["O", 0.6534, 0.8206, 0.6517], ["Ta", 0.4466, 0.5797, 0.8237], ["N", 0.5895, 0.544, 0.8062], ["O", 0.1741, 0.6873, 0.9089], ["O", 0.4611, 0.9413, 0.7563], ["O", 0.8345, 0.1632, 0.6531], ["O", 0.8556, 0.9015, 0.8628], ["O", 0.3385, 0.6643, 0.6529], ["O", 0.6906, 0.3494, 0.6546], ["O", 0.4713, 0.1401, 0.7027], ["Ta", 0.603, 0.1317, 0.7261], ["O", 0.0241, 0.834, 0.701], ["Al", 0.3647, 0.8254, 0.9011], ["O", 0.4897, 0.9947, 0.9636], ["Al", 0.1132, 0.3512, 0.844], ["N", 0.1719, 0.8409, 0.9591], ["O", 0.791, 0.9622, 0.9155], ["O", 0.0185, 0.0386, 0.7611], ["O", 0.5597, 0.6815, 0.8618], ["N", 0.2378, 0.4427, 0.8066], ["Al", 0.9084, 0.8906, 0.6837], ["Al", 0.9094, 0.0517, 0.8381], ["Al", 0.036, 0.7208, 0.7952], ["O", 0.1812, 0.3201, 0.9639], ["O", 0.6605, 0.8297, 0.7575], ["O", 0.0311, 0.4662, 0.8617], ["O", 0.1673, 0.321, 0.7344], ["N", 0.3056, 0.8453, 0.7033], ["N", 0.5456, 0.3691, 0.9054], ["Al", 0.526, 0.1623, 0.833], ["O", 0.5035, 0.5173, 0.7458], ["N", 0.8167, 0.5991, 0.86], ["Ta", 0.2673, 0.9926, 0.6842], ["O", 0.6477, 0.798, 0.9635], ["Al", 0.1242, 0.665, 0.8666], ["Al", 0.2877, 0.8002, 0.7422], ["Al", 0.9994, 0.6883, 0.671], ["N", 0.6367, 0.3241, 0.8098], ["N", 0.8386, 0.6867, 0.6536], ["O", 0.8767, 0.5454, 0.7964], ["O", 0.8334, 0.7192, 0.7535]]}, "definitions": "The barrier for holes is the channel's valence edge less the insulator's, and that for electrons is the insulator's conduction edge less the channel's. By our own rule, the glass's valence edge passes over one filled level for every 20 anions, which in oxides usually puts it 0.2 to 0.7 eV under the highest, and with nitrogen can put it further. Its conduction edge passes over up to as many empty levels that are spread over fewer than ten atoms.", "run_times": ["r²SCAN and HSE06 on the channel's crystal (8 atoms): 8 s on 16 vCPUs (Intel Xeon).", "melt, quench and vibrations of the glass with PET-MAD, 6 runs (124 atoms): 1,447 to 2,969 s each on 4 vCPUs (AMD EPYC, Intel Xeon).", "r²SCAN relaxation of the glass in the DFT code, 6 runs (124 atoms): 141 to 266 s each on 16 vCPUs (AMD EPYC, Intel Xeon).", "levels of the glass in the DFT code, once with HSE06 and twice with dielectric-dependent PBE0, 6 runs (124 atoms): 169 to 271 s each on 16 vCPUs (AMD EPYC).", "melt and quench of the insulator on the channel with PET-MAD, 10 runs (290 atoms): 763 to 2,553 s each on 16 vCPUs (AMD EPYC, Intel Xeon).", "r²SCAN relaxation of the stack in the DFT code, 10 runs (386 atoms): 167 to 504 s each on 16 vCPUs (AMD EPYC, Intel Xeon)."]}